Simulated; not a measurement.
{"formula": "Rb2WBr4F2", "space_group": "C2/m", "property": "magnetic ordering temperature, exchange couplings and magnons", "method": {"name": "r²SCAN+U+rVV10 (U = 3 eV on W) fit to collinear orders' energies, with a classical Monte Carlo", "program": "The DFT code and UppASD 6.0.2", "known_error": "On oxides and fluorides with a U it was mostly too low, and came within a quarter of the measured ordering temperature for 7 of 9 in our first test but only 1 of 11 in a second, where it gave 0.1 to 2 times the measured one, and it was far too high for a ferromagnetic iodide."}, "notes": ["The couplings are from the energies of collinear orders, with the relaxed crystal held. 14 runs were made, in cells of up to 36 atoms. The k-meshes have 12 to 24 points.", "The Curie–Weiss temperature is much rougher than an ordering temperature, and can have the wrong sign where couplings compete.", "A coupling's neighbours are the number of such pairs that an atom of its first site has, on average.", "With the same couplings, quantum spins S would have mean-field and Curie–Weiss temperatures (S + 1)/S times as large as these classical ones.", "With a U the couplings and magnons may still be too strong. Classical spins order too low, which can hide that in the temperature.", "The values leave out spin–orbit coupling.", "The remaining notes are on the crystal's structure and ground state.", "The magnetic orders were compared without spin–orbit coupling, which is strong on W, and can change which is lowest.", "r²SCAN+U+rVV10 can choose the wrong magnetic order, or give one to a crystal that really has none."], "caution": "Some of these results are doubtful; see the notes after them.", "values": {"neel_temperature_K": 3.0, "mean_field_temperature_K": 11, "curie_weiss_temperature_K": -10, "model_keeps_the_order": true, "magnon_bandwidth_meV": 2.8, "fastest_magnon_speed_km_per_s": 2.9, "mean_spins_with_what_they_induce_μB": {"W": 2.0}, "chief_couplings": [{"pair": "W–W", "distance_Å": 5.85, "neighbours": 2, "spins": "opposed", "J_meV": -0.15}, {"pair": "W–W", "distance_Å": 6.89, "neighbours": 4, "spins": "half opposed", "J_meV": 0.02}, {"pair": "W–W", "distance_Å": 7.42, "neighbours": 2, "spins": "opposed", "J_meV": -1.23}]}, "structure": {"cell": {"a": 11.61, "b": 7.417, "c": 5.847, "beta": 102.91}, "sites": [["Rb", "4i", 0.3296, 0, 0.6693], ["W", "2a", 0, 0, 0], ["Br", "8j", 0.0982, 0.2474, 0.8023], ["F", "4i", 0.1364, 0, 0.2624]], "relaxed_in": "r²SCAN+U+rVV10 (U = 3 eV on W)", "starting_structure": "a calculated one from the Alexandria database"}, "ground_state": {"method": "r²SCAN+U+rVV10", "program": "dft", "energy_above_hull_meV_per_atom": 22, "magnetic_order": "antiferromagnetic"}, "notes_on_the_results": {"notes": ["They are fitted to E = −Σ J e·e over pairs of unit vectors, so a positive J favours parallel spins. There are 4 couplings, out to 8.2 Å, which take in those of longer bonds. Of the couplings, 1 is too small to tell from none, and taken as none. The fit misses the energies by 0.01 meV per spin, where those energies span 2.8 meV per spin.", "All of one atom's couplings add up to: W +2.75 meV. In such a sum each counts as positive where it favours this order. In the model, parallel spins lie 2.7 meV per spin above this order, with the structure held.", "In the model this order is stable against every small turn, so no spiral, canting or other order lies lower.", "In one direction its order has next to no stiffness, since its layers or chains are hardly coupled or since couplings cancel, and a lone layer or chain of such spins never quite orders. So the Monte Carlo's figure is only an estimate: the temperature at which the order spreads across the finite sample that was simulated, or across one of its layers. Whether and where the real crystal orders would depend on its anisotropy and on quantum fluctuations, which are left out.", "The magnons are from linear spin-wave theory without anisotropy. The long waves' speed in the slowest direction couldn't be settled.", "The remaining notes are on the crystal's structure and ground state.", "The gap in r²SCAN+U+rVV10 may be too narrow, but a U on Mo or W can also open a gap in a crystal that is really a metal."]}, "run_times": {"this_property": ["r²SCAN+U+rVV10 single point, 12 runs (spin-polarised): from 10 s (18 atoms, 24 k-points) to 25 s (36 atoms, 12 k-points) on 16 vCPUs, summing to 3.5 min.", "r²SCAN+U+rVV10 single point, 2 runs (18 atoms, 18 k-points, spin-polarised): 26 to 32 s each on 4 vCPUs (Intel Xeon).", "UppASD, classical Heisenberg Monte Carlo temperature scan with the model's ground state and spin waves (2 spins and 8 couplings per cell, supercells of some thousands of spins): 32 s on 16 vCPUs (AMD EPYC).", "Together these used 69 vCPU-minutes."]}}